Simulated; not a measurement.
{"formula": "SrPt(SO4)2", "space_group": "C2/m", "property": "spin–orbit splittings at the band edges", "method": {"name": "r²SCAN with spin–orbit coupling", "program": "dft", "known_error": "In our tests on 11 semiconductors with no atom heavier than tellurium, r²SCAN's split-off energies were typically 5% under the measured ones (in Carrier and Wei, arXiv:cond-mat/0403409), while its gaps are usually too narrow, and its spin splittings have had only one test against measurement (Sakano et al., arXiv:1205.3005)."}, "notes": ["The bands, and so the gap, were made self-consistent with spin–orbit coupling, with no atom moved.", "The crystal has an inversion, which with time reversal keeps every level twofold, so no band's spins are split.", "Coordinates of k are in the reciprocal axes of the conventional cell.", "The remaining notes are on the crystal's structure and ground state.", "In our tests on compounds of Rh, Ir, Pd, Pt or Au with oxygen or a halogen, the gap in r²SCAN was typically 30 to 50% narrower than HSE06's, which may itself be too wide."], "values": {"r²SCAN_gap_without_the_coupling_eV": 2.3, "r²SCAN_gap_with_the_coupling_eV": 2.22, "valence_top_at": "near k = (0.53, 0.49, −0.49)", "conduction_bottom_at": "near k = (0, 0.5, 0.5)", "valence_spin_splitting_meV": 0, "valence_spin_splitting_coefficient_α_eV_Å": 0, "conduction_spin_splitting_meV": 0, "conduction_spin_splitting_coefficient_α_eV_Å": 0}, "structure": {"cell": {"a": 10.082, "b": 5.014, "c": 7.815, "beta": 118.44}, "sites": [["Sr", "2a", 0, 0, 0], ["Pt", "2c", 0, 0, 0.5], ["S", "4i", 0.3992, 0, 0.216], ["O", "4i", 0.2753, 0, 0.2596], ["O", "4i", 0.3577, 0, 0.0092], ["O", "8j", 0.0001, 0.2576, 0.6986]], "relaxed_in": "r²SCAN", "starting_structure": "a calculated one from the Alexandria database"}, "ground_state": {"method": "r²SCAN", "program": "dft", "energy_above_hull_meV_per_atom": 32, "magnetic_order": "none"}, "notes_on_the_results": {"notes": ["Without the coupling, neither edge is a threefold level that lies clear of the other bands, so no split-off energy is given."]}, "run_times": {"this_property": ["r²SCAN+SOC single point with band energies (12 atoms, 60 k-points, with a search for the band edges over many further k-points): 15 s on 16 vCPUs (AMD EPYC)."]}}